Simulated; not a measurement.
{"formula": "Ba2MnF6", "space_group": "P-3m1", "property": "phonon spectrum", "method": {"name": "harmonic phonons by finite displacements in r²SCAN+U", "program": "Our DFT code for the forces and phonopy 4.13 for the interpolation, with our own scripts for the force constants and sums", "known_error": "In our tests of r²SCAN, 11 of 136 crystals with a measured structure had an imaginary mode, and in 7 crystals whose lowest mode was at 20i to 73i cm⁻¹, VASP's lay within 9 cm⁻¹ of it."}, "notes": ["The force constants are from frozen waves at 6 distinct wavevectors, on a superlattice that is at least 8 Å across.", "Its magnetic state has less symmetry than its space group, as has any distortion that comes with it, which can split modes, and where it makes two kinds of one named point, the softer is listed.", "The LO–TO splitting is from Born charges and ε∞ found by perturbation theory in our DFT code with PBEsol+U, on the crystal as relaxed in PBEsol+U, with a U of 3.9 eV on Mn, so the longitudinal modes and the highest frequency are less sure than the rest.", "The zone's boundary is listed only where a wave doubles the cell.", "The dispersion's lines are in the reciprocal axes of the conventional cell, and run from Γ up to the wave that doubles the primitive cell. A point with * is interpolated, which is least sure for the lowest branches, and can make a real mode imaginary. At ζ = 0 the longitudinal modes have their shift for that direction. On a superlattice under 10 Å across, a low mode with * can be off by half or more, as one was in our test of HfVGe. The moments make some equivalent directions unlike. Each line is only one of those, and its indices don't say which.", "A negative frequency is an imaginary one.", "The remaining notes are on the crystal's structure and ground state.", "In our tests on five chlorides and bromides, the gap in r²SCAN with a U was up to 1.5 eV too narrow. We have tested no fluoride, whose gap may be several eV too narrow.", "r²SCAN+U can choose the wrong magnetic order, or give one to a crystal that really has none."], "caution": "Some of these results are doubtful; see the notes after them.", "values": {"has_imaginary_modes": true, "most_imaginary_frequency_cm-1": -93, "most_imaginary_at": "Γ", "highest_frequency_cm-1": 450, "optical_frequencies_at_gamma_cm-1": [-93, 89, 89, 93, 93, 106, 125, 147, 157, 157, 187, 215, 215, 217, 217, 225, 225, 275, 279, 279, 366, 366, 378, 441], "frequencies_at_zone_boundary_cm-1": {"L": [-34, 56, 65, 72, 74, 91, 106, 123, 130, 136, 139, 144, 155, 183, 190, 192, 223, 235, 262, 283, 292, 293, 335, 349, 363, 398, 424], "A": [33, 64, 64, 68, 68, 102, 102, 113, 115, 120, 120, 139, 139, 162, 162, 229, 229, 249, 249, 258, 282, 282, 306, 367, 367, 398, 449], "M": [46, 58, 71, 71, 75, 78, 84, 111, 112, 150, 159, 163, 174, 186, 198, 206, 223, 237, 240, 260, 271, 281, 323, 353, 366, 430, 442]}, "dispersion_cm-1": {"(ζ, 0, 0)": {"ζ = 0": [-93, 0, 0, 0, 89, 89, 93, 106, 125, 147, 157, 157, 184, 187, 215, 215, 217, 217, 225, 262, 275, 279, 279, 366, 378, 436, 441], "ζ = 1/4*": [-66, 36, 44, 67, 82, 86, 91, 102, 118, 148, 160, 166, 173, 185, 207, 211, 219, 230, 233, 261, 273, 280, 298, 366, 370, 431, 443], "ζ = 1/2": [46, 58, 71, 71, 75, 78, 84, 111, 112, 150, 159, 163, 174, 186, 198, 206, 223, 237, 240, 260, 271, 281, 323, 353, 366, 430, 442]}, "(ζ, ζ, 0)": {"ζ = 0": [-93, 0, 0, 0, 89, 89, 93, 106, 125, 147, 157, 157, 184, 187, 215, 215, 217, 217, 225, 262, 275, 279, 279, 366, 378, 436, 441], "ζ = 1/3*": [54, 71, 71, 76, 87, 87, 102, 102, 105, 116, 164, 176, 176, 199, 199, 213, 213, 216, 254, 254, 271, 308, 308, 320, 418, 418, 428], "ζ = 1/2": [46, 58, 71, 71, 75, 78, 84, 111, 112, 150, 159, 163, 174, 186, 198, 206, 223, 237, 240, 260, 271, 281, 323, 353, 366, 430, 442]}, "(0, 0, ζ)": {"ζ = 0": [-93, 0, 0, 0, 89, 89, 93, 93, 106, 134, 147, 157, 157, 215, 215, 217, 217, 225, 225, 275, 279, 279, 298, 366, 366, 437, 441], "ζ = 1/4*": [-69, 49, 49, 80, 80, 83, 83, 85, 108, 135, 147, 148, 148, 180, 180, 225, 225, 242, 242, 266, 281, 281, 303, 367, 367, 412, 450], "ζ = 1/2": [33, 64, 64, 68, 68, 102, 102, 113, 115, 120, 120, 139, 139, 162, 162, 229, 229, 249, 249, 258, 282, 282, 306, 367, 367, 398, 449]}}, "density_of_states": {"bin_width_cm-1": 25, "percent_of_modes": [0, 2, 9, 10, 9, 8, 9, 7, 6, 6, 6, 8, 3, 2, 4, 3, 2, 4], "percent_imaginary": 2.5}, "mean_frequency_cm-1": null, "zero_point_energy_meV_per_atom": null, "vibrational_entropy_J_per_K_mol_atoms": null, "isochoric_heat_capacity_J_per_K_mol_atoms": null}, "structure": {"cell": {"a": 5.949, "c": 4.426}, "sites": [["Ba", "2d", "1/3", "2/3", 0.2677], ["Mn", "1a", 0, 0, 0], ["F", "6i", 0.1768, 0.8232, 0.7619]], "relaxed_in": "r²SCAN+U (U = 1.7 eV on Mn)", "starting_structure": "a calculated one from the Alexandria database"}, "ground_state": {"method": "r²SCAN+U", "program": "our DFT code", "energy_above_hull_meV_per_atom": 12, "magnetic_order": "antiferromagnetic", "kind_of_order_is_decided_in_this_method": false}, "notes_on_the_results": {"notes": ["There are imaginary modes at 3 of the 6 wavevectors that were calculated. The lowest calculated mode is 93i cm⁻¹ at Γ. It has 100% of its kinetic energy on F, and moves the atoms mostly perpendicular to c. F moves furthest. So the crystal would distort at 0 K, unless zero-point motion prevents it. Heat can make such a structure stable, which harmonic phonons can't show.", "The optical frequencies at Γ are without the shift of the longitudinal modes, which takes none above the highest.", "The sums over the modes don't count as values, since they need every mode to be real. With every imaginary mode, which is 2.5% of all, taken as a real one of the same size, the sums over the zone give a mean frequency of 197 cm⁻¹, a zero-point energy of 36.7 meV per atom, and at 298 K an entropy of 32.3 and a heat capacity of 22.7 J/(K·mol of atoms).", "The forces are those of its calculated antiferromagnetic order at 0 K.", "The remaining notes are on the crystal's structure and ground state.", "The magnetic order is undecided, since the lowest states are too close to rank with confidence.", "The gap depends on the order: in r²SCAN+U and on the same k-points, another state, with a net moment of 5.0 μB per formula unit, has a gap that is 0.17 eV narrower."]}, "run_times": {"this_property": ["Our DFT code, r²SCAN+U single point (18 atoms, 36 k-points, spin-polarised): 18 s on 4 vCPUs (AMD EPYC).", "Our DFT code, r²SCAN+U single point, 77 runs (spin-polarised): from 7 s (18 atoms, 36 k-points) to 22 s (36 atoms, 18 k-points) on 16 vCPUs (AMD EPYC), summing to 20 min.", "Our DFT code, PBEsol+U single point (18 atoms, 36 k-points, spin-polarised): 12 s on 4 vCPUs (AMD EPYC).", "Our DFT code, PBEsol+U single point (18 atoms, 160 k-points, spin-polarised): 10 s on 16 vCPUs (AMD EPYC).", "Our DFT code, PBEsol+U relaxation (18 atoms, 36 k-points, spin-polarised, 5 steps): 8 s on 16 vCPUs (AMD EPYC).", "Our DFT code, PBEsol+U single point with band energies, 2 runs (18 atoms, 160 k-points, spin-polarised): 11 s (bands at 25 k-points) and 23 s (bands at 86 k-points) on 16 vCPUs (AMD EPYC).", "Our DFT code, PBEsol+U DFPT permittivity and Born charges with their ground state (18 atoms, 36 k-points, spin-polarised): 1.8 min on 16 vCPUs (AMD EPYC).", "phonopy, phonon spectrum and thermal properties from given force constants (9 atoms): 3 s on 4 vCPUs (AMD EPYC).", "phonopy, phonon density of states from given force constants (9 atoms): 2 s on 4 vCPUs (AMD EPYC).", "phonopy, phonon dispersion from given force constants (9 atoms): 3 s on 4 vCPUs (AMD EPYC).", "Together these used 6.0 vCPU-hours."]}}